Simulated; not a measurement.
{"material": "P-3m1 PtTe₂(0001) on Cmcm ZrSi(001)", "family": "joints between two conductors", "design": {"substrate": "ZrSi", "film": "PtTe2", "fit": 1}, "method": "One abrupt interface between two stoichiometric slabs in vacuum, at 0 K, with the film strained to the substrate. Indices are on the axes of each space group's standard setting. Each crystal was relaxed beforehand in r²SCAN+rVV10 in VASP. The learned potential PET-MAD ranked its faces and endings, and with D3 chose the arrangement, and but for magnetic metals and some other magnets set the film's thinning and inner displacements and each slab's far face, which DFT holds as they are. r²SCAN+rVV10 in our DFT code (PAW, 480 eV, dipole correction) relaxed up to 6 Å on each side of the interface, and the same atoms of each slab alone, for up to three pairs of endings. The values are those of the pair with the highest work of separation less the cost of its two cuts, which is the potential's less what the bare slabs gain in DFT.", "check_against_measurements": {"summary": "The works were compared with published values for 30 pairs. The 6 pairs of solid elements, whose values rest on estimated surface energies, were 0.27 J/m² off (root mean square), but the 24 of a metal on a carbide, nitride or boride, mostly measured as liquid drops and then raised by 28% (the median by which the solid metals' calculated surface energies exceed their liquids' measured surface tensions), were 1.3 J/m² too high on average, and their differences hardly beat predicting none (1.15 against 1.26 J/m²). The work functions of 41 faces, nearly all of elements, were 0.31 eV off, and 0.11 eV too low on average. Works between other compounds, and the distance, are unchecked. About a fifth of the library was added after this comparison: most of its magnets, ordered alloys and semimetals, every crystal of over 24 atoms, and those with Pr, Nd or a noble gas.", "properties": {"work of separation": {"bar": "missed, with an error in a change of 1.18 J/m², against a bar of 0.45 and 1.44 for predicting no change", "least_change_taken_as_resolved": "1.45 J/m²"}, "contact potential": {"bar": "missed, with an error in a change of 0.41 eV, against a bar of 0.30 and 0.82 for predicting no change", "least_change_taken_as_resolved": "0.45 eV"}}}, "warnings": ["Nothing tests how far the two crystals would react in time, or whether this interface could be grown. Other faces, endings or oxygen contents can give very different values."], "substrate": {"formula": "ZrSi", "space_group": "Cmcm", "lattice_lengths_A": [3.763, 9.933, 3.751], "face": "(001)", "cells_in_the_ending": 1, "outer_planes_before_relaxing": "ZrSi, ZrSi at 1.9 Å", "on_the_relaxed_bare_face": "each element's outermost atom lies at a depth of 0.0 Å for Si and 0.2 Å for Zr", "bare_work_function_eV": 3.61}, "film": {"formula": "PtTe2", "space_group": "P-3m1", "lattice_lengths_A": [4.042, 4.042, 5.304], "face": "(0001)", "cells_in_the_ending": 1, "outer_planes_before_relaxing": "Te, Pt at 1.4 Å, Te at 2.7 Å", "on_the_relaxed_bare_face": "each element's outermost atom lies at a depth of 0.0 Å for Te and 1.4 Å for Pt", "note": "The lattice lengths are the unstrained crystal's, and the bare levels the strained film's.", "bare_work_function_eV": 4.48}, "fit": "8 cells of PtTe₂(0001) on 6 of ZrSi(001), with [1-540] along [1-10], in 112.1 Å² and 156 atoms; the film is strained by +0.5% and −1.5% in the plane and +1.0% along its normal", "values": {"work_of_separation_J_per_m2": 1.23, "shortest_distance_across_A": 2.81, "contact_potential_eV": 0.87}, "standard_errors": {}, "definitions": {"work_of_separation_J_per_m2": "The energy to part the interface into two relaxed slabs, with the film still strained.", "shortest_distance_across_A": "The shortest distance between an atom of the substrate and one of the film.", "contact_potential_eV": "The film's work function less the substrate's, on the bare faces that join."}, "search": ["the learned potential PET-MAD, with D3's dispersion, relaxed 32 placings, and has a work of separation of 1.50 J/m² for this one", "ZrSi ends, before relaxing and in one cell of its face, in ZrSi, ZrSi at 1.9 Å", "PtTe₂ ends, before relaxing and in one cell of its face, in Te, Pt at 1.4 Å, Te at 2.7 Å"], "other_endings": [], "bonding": "shortest distance across 2.81 Å (Te–Si, the film's atom first); contacts within 1.17 times their covalent radii and 0.7 Å of both atoms' shortest: Te–Si 2.7 per nm² at 2.81–2.84 Å, Te–Zr 11.6 per nm² at 2.86–3.44 Å, Pt–Zr 1.8 per nm² at 3.54–3.61 Å", "structure": {"cell_A": [[-3.763, 9.933, 0.0], [-9.407, -4.966, 0.0], [0.0, 0.0, 40.32]], "symbols": "Zr Si Zr Si Zr Si Zr Si Zr Si Zr Si Zr Si Zr Si Zr Si Zr Si Zr Si Zr Si Zr Si Zr Si Zr Si Zr Si Zr Si Zr Si Zr Si Zr Si Zr Si Zr Si Zr Si Zr Si Zr Si Zr Si Zr Si Zr Si Zr Si Zr Si Zr Si Zr Si Zr Si Zr Si Zr Si Zr Si Zr Si Zr Si Zr Si Zr Si Zr Si Zr Si Te Pt Te Te Pt Te Te Pt Te Te Pt Te Te Pt Te Te Pt Te Te Pt Te Te Pt Te Te Pt Te Te Pt Te Te Pt Te Te Pt Te Te Pt Te Te Pt Te Te Pt Te Te Pt Te Te Pt Te Te Pt Te Te Pt Te Te Pt Te Te Pt Te Te Pt Te Te Pt Te Te Pt Te", "substrate_atoms": 84, "positions_from_the_learned_potential_A": [[-3.76, -1.44, 6.75], [-7.53, 5.59, 6.56], [-5.64, 6.41, 8.47], [-1.88, -0.76, 8.51], [-3.76, -1.45, 10.38], [-7.53, 5.74, 10.37], [-5.64, 6.41, 12.24], [-1.88, -0.77, 12.24], [-3.76, -1.44, 14.1], [-7.53, 5.74, 14.1], [-5.65, 6.41, 15.95], [-1.9, -0.79, 16.05], [-3.81, -1.42, 18.02], [-7.49, 5.69, 17.85], [-5.65, 3.53, 6.75], [-5.65, 0.62, 6.56], [-3.76, 1.44, 8.47], [-3.76, 4.2, 8.51], [-5.64, 3.52, 10.38], [-5.65, 0.78, 10.37], [-3.76, 1.44, 12.24], [-3.76, 4.19, 12.24], [-5.65, 3.53, 14.1], [-5.64, 0.77, 14.1], [-3.78, 1.45, 15.98], [-3.76, 4.22, 15.94], [-5.6, 3.61, 17.82], [-5.68, 0.73, 17.84], [-3.76, 8.49, 6.75], [-3.77, 5.59, 6.56], [-11.29, 1.44, 8.47], [-11.29, 4.2, 8.51], [-3.76, 8.49, 10.38], [-3.76, 5.74, 10.37], [-11.29, 1.44, 12.24], [-11.29, 4.19, 12.24], [-3.77, 8.5, 14.11], [-3.76, 5.75, 14.09], [-11.29, 1.45, 15.95], [-11.31, 4.17, 16.03], [-3.8, 8.56, 18.06], [-3.74, 5.72, 17.82], [-1.88, 3.53, 6.75], [-1.88, 0.62, 6.56], [-9.41, -3.52, 8.47], [-9.41, -0.76, 8.51], [-1.88, 3.52, 10.38], [-1.88, 0.78, 10.37], [-9.41, -3.52, 12.24], [-9.41, -0.77, 12.24], [-1.87, 3.53, 14.1], [-1.89, 0.76, 14.11], [-9.42, -3.53, 15.97], [-9.36, -0.76, 15.95], [-1.86, 3.6, 17.71], [-1.94, 0.73, 17.87], [-9.41, 3.53, 6.75], [-9.41, 0.62, 6.56], [-7.53, 1.44, 8.47], [-7.53, 4.2, 8.51], [-9.41, 3.52, 10.38], [-9.41, 0.78, 10.37], [-7.53, 1.44, 12.24], [-7.53, 4.19, 12.24], [-9.41, 3.53, 14.11], [-9.4, 0.78, 14.09], [-7.52, 1.45, 15.96], [-7.53, 4.19, 15.99], [-9.38, 3.63, 17.96], [-9.4, 0.77, 17.82], [-7.53, -1.44, 6.75], [-11.29, 5.59, 6.56], [-9.41, 6.41, 8.47], [-5.64, -0.76, 8.51], [-7.53, -1.45, 10.38], [-11.29, 5.74, 10.37], [-9.41, 6.41, 12.24], [-5.64, -0.77, 12.24], [-7.51, -1.45, 14.09], [-11.29, 5.73, 14.11], [-9.41, 6.39, 15.97], [-5.61, -0.78, 15.99], [-7.5, -1.42, 17.82], [-11.34, 5.67, 17.86], [-8.74, 1.87, 33.76], [-9.14, 4.15, 32.36], [-6.96, 3.33, 30.99], [-8.8, 1.9, 28.33], [-9.2, 4.18, 26.95], [-7.02, 3.36, 25.58], [-8.92, 1.93, 23.03], [-9.34, 4.2, 21.43], [-7.18, 3.2, 20.16], [-4.74, 2.49, 33.76], [-5.15, 4.77, 32.36], [-2.96, 3.95, 30.99], [-4.8, 2.53, 28.33], [-5.21, 4.81, 26.95], [-3.02, 3.98, 25.58], [-4.89, 2.62, 23.06], [-5.36, 4.8, 21.45], [-3.14, 3.86, 20.22], [-10.15, -1.86, 33.76], [-10.55, 0.43, 32.36], [-8.37, -0.4, 30.99], [-10.21, -1.82, 28.33], [-10.61, 0.46, 26.95], [-8.43, -0.36, 25.58], [-10.27, -1.76, 23.07], [-10.74, 0.45, 21.59], [-8.48, -0.34, 20.32], [-6.15, -1.23, 33.76], [-6.56, 1.05, 32.36], [-4.37, 0.23, 30.99], [-6.22, -1.2, 28.33], [-6.62, 1.08, 26.95], [-4.43, 0.26, 25.58], [-6.23, -1.19, 23.05], [-6.71, 1.09, 21.73], [-4.46, 0.38, 20.36], [-2.15, -0.61, 33.76], [-2.56, 1.67, 32.36], [-0.38, 0.85, 30.99], [-2.22, -0.58, 28.33], [-2.62, 1.7, 26.95], [-0.43, 0.88, 25.58], [-2.23, -0.61, 23.05], [-2.65, 1.71, 21.79], [-0.49, 1.0, 20.27], [-11.33, 4.97, 33.76], [-7.97, -2.68, 32.36], [-9.55, 6.43, 30.99], [-11.39, 5.01, 28.33], [-8.03, -2.64, 26.95], [-9.6, 6.46, 25.58], [-11.4, 5.0, 22.91], [-8.04, -2.6, 21.71], [-9.7, 6.75, 19.97], [-7.33, 5.59, 33.76], [-3.97, -2.06, 32.36], [-5.55, 7.05, 30.99], [-7.39, 5.63, 28.33], [-4.03, -2.02, 26.95], [-5.61, 7.09, 25.58], [-7.52, 5.63, 22.83], [-4.08, -1.94, 21.6], [-5.69, 7.19, 20.03], [-3.33, 6.21, 33.76], [-3.73, 8.5, 32.36], [-10.96, 2.71, 30.99], [-3.39, 6.25, 28.33], [-3.79, 8.53, 26.95], [-11.02, 2.74, 25.58], [-3.54, 6.26, 22.9], [-3.89, 8.59, 21.54], [-11.14, 2.67, 20.09]], "relaxed_positions_A": [[-3.76, -1.44, 6.75], [-7.53, 5.59, 6.56], [-5.64, 6.41, 8.47], [-1.88, -0.76, 8.51], [-3.76, -1.45, 10.38], [-7.53, 5.74, 10.37], [-5.64, 6.41, 12.24], [-1.88, -0.77, 12.24], [-3.76, -1.44, 14.12], [-7.53, 5.74, 14.11], [-5.64, 6.4, 15.97], [-1.89, -0.8, 16.07], [-3.79, -1.4, 18.03], [-7.49, 5.7, 17.89], [-5.65, 3.53, 6.75], [-5.65, 0.62, 6.56], [-3.76, 1.44, 8.47], [-3.76, 4.2, 8.51], [-5.64, 3.52, 10.38], [-5.65, 0.78, 10.37], [-3.76, 1.44, 12.24], [-3.76, 4.19, 12.24], [-5.65, 3.53, 14.12], [-5.64, 0.76, 14.11], [-3.77, 1.44, 15.99], [-3.77, 4.21, 15.98], [-5.61, 3.6, 17.88], [-5.68, 0.76, 17.87], [-3.76, 8.49, 6.75], [-3.77, 5.59, 6.56], [-11.29, 1.44, 8.47], [-11.29, 4.2, 8.51], [-3.76, 8.49, 10.38], [-3.76, 5.74, 10.37], [-11.29, 1.44, 12.24], [-11.29, 4.19, 12.24], [-3.77, 8.5, 14.13], [-3.76, 5.74, 14.09], [-11.29, 1.44, 15.95], [-11.31, 4.17, 16.05], [-3.79, 8.55, 18.08], [-3.73, 5.74, 17.85], [-1.88, 3.53, 6.75], [-1.88, 0.62, 6.56], [-9.41, -3.52, 8.47], [-9.41, -0.76, 8.51], [-1.88, 3.52, 10.38], [-1.88, 0.78, 10.37], [-9.41, -3.52, 12.24], [-9.41, -0.77, 12.24], [-1.88, 3.53, 14.11], [-1.89, 0.75, 14.12], [-9.42, -3.53, 16.0], [-9.38, -0.76, 15.98], [-1.87, 3.59, 17.75], [-1.94, 0.74, 17.91], [-9.41, 3.53, 6.75], [-9.41, 0.62, 6.56], [-7.53, 1.44, 8.47], [-7.53, 4.2, 8.51], [-9.41, 3.52, 10.38], [-9.41, 0.78, 10.37], [-7.53, 1.44, 12.24], [-7.53, 4.19, 12.24], [-9.41, 3.53, 14.13], [-9.4, 0.77, 14.09], [-7.53, 1.44, 15.97], [-7.53, 4.19, 16.03], [-9.4, 3.62, 17.99], [-9.43, 0.78, 17.84], [-7.53, -1.44, 6.75], [-11.29, 5.59, 6.56], [-9.41, 6.41, 8.47], [-5.64, -0.76, 8.51], [-7.53, -1.45, 10.38], [-11.29, 5.74, 10.37], [-9.41, 6.41, 12.24], [-5.64, -0.77, 12.24], [-7.51, -1.44, 14.12], [-11.29, 5.73, 14.12], [-9.4, 6.39, 15.99], [-5.61, -0.78, 16.03], [-7.51, -1.39, 17.85], [-11.34, 5.69, 17.9], [-8.76, 1.85, 33.83], [-9.16, 4.13, 32.44], [-6.98, 3.31, 31.07], [-8.82, 1.88, 28.4], [-9.22, 4.16, 27.03], [-7.03, 3.34, 25.65], [-8.91, 1.89, 23.18], [-9.34, 4.13, 21.56], [-7.19, 3.18, 20.25], [-4.76, 2.47, 33.83], [-5.16, 4.75, 32.44], [-2.98, 3.93, 31.07], [-4.82, 2.51, 28.4], [-5.22, 4.79, 27.03], [-3.04, 3.96, 25.65], [-4.91, 2.59, 23.16], [-5.37, 4.8, 21.54], [-3.17, 3.82, 20.29], [-10.17, -1.88, 33.83], [-10.57, 0.41, 32.44], [-8.39, -0.42, 31.07], [-10.23, -1.84, 28.4], [-10.63, 0.44, 27.03], [-8.45, -0.38, 25.65], [-10.28, -1.78, 23.16], [-10.75, 0.45, 21.71], [-8.51, -0.33, 20.41], [-6.17, -1.25, 33.83], [-6.57, 1.03, 32.44], [-4.39, 0.21, 31.07], [-6.23, -1.22, 28.4], [-6.63, 1.06, 27.03], [-4.45, 0.24, 25.65], [-6.24, -1.22, 23.12], [-6.7, 1.07, 21.85], [-4.49, 0.4, 20.42], [-2.17, -0.63, 33.83], [-2.58, 1.65, 32.44], [-0.39, 0.83, 31.07], [-2.23, -0.6, 28.4], [-2.64, 1.68, 27.03], [-0.45, 0.86, 25.65], [-2.24, -0.62, 23.11], [-2.68, 1.7, 21.89], [-0.55, 1.05, 20.34], [-11.34, 4.95, 33.83], [-7.98, -2.7, 32.44], [-9.56, 6.41, 31.07], [-11.41, 4.99, 28.4], [-8.04, -2.66, 27.03], [-9.62, 6.44, 25.65], [-11.42, 4.98, 22.95], [-8.08, -2.59, 21.79], [-9.78, 6.8, 20.01], [-7.34, 5.57, 33.83], [-3.99, -2.08, 32.44], [-5.57, 7.03, 31.07], [-7.41, 5.61, 28.4], [-4.05, -2.04, 27.03], [-5.62, 7.07, 25.65], [-7.55, 5.62, 22.85], [-4.1, -1.93, 21.66], [-5.72, 7.2, 20.09], [-3.35, 6.19, 33.83], [-3.75, 8.48, 32.44], [-10.98, 2.69, 31.07], [-3.41, 6.23, 28.4], [-3.81, 8.51, 27.03], [-11.03, 2.72, 25.65], [-3.57, 6.25, 22.95], [-3.91, 8.59, 21.61], [-11.14, 2.66, 20.18]], "largest_force_eV_per_A": 0.018}, "run_times": ["structure search with the learned potential PET-MAD and D3 (156 atoms): 115 s on 16 vCPUs (AMD EPYC).", "r²SCAN+rVV10 relaxation of a slab in our DFT code, 3 runs (72 to 156 atoms): 32 to 388 s each on 16 vCPUs (AMD EPYC, Intel Xeon).", "r²SCAN+rVV10 single point of a slab in our DFT code, 3 runs (72 to 156 atoms): 49 to 520 s each on 16 vCPUs (Intel Xeon)."]}